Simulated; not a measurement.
{"formula": "Cu2PS5", "space_group": "P1", "property": "effective masses", "method": {"name": "r²SCAN+rVV10 without spin–orbit coupling or phonons, as the bare bands' conductivity masses, averaged over each edge's carriers at 300 K", "program": "The DFT code and BoltzTraP2 26.3.1", "known_error": "We have no test on magnets, whose masses depend strongly on the functional."}, "notes": ["A carrier's mass is the harmonic mean over directions.", "The distance to the next band is the least at one k-point, among the states within 0.1 eV of the edge.", "The moments are held in their order, which a real crystal may have lost at 300 K. Another order, even of nearly the same energy, can halve or double a heavy mass.", "The remaining notes are on the crystal's structure and ground state.", "r²SCAN+rVV10 can choose the wrong magnetic order, or give one to a crystal that really has none."], "caution": "Some of these results are doubtful; see the notes after them.", "values": {"electron_mass_mₑ": 1.1, "electron_masses_by_direction_mₑ": {"along [10−1]": 0.5, "at 24° from [111]": 2.3, "at 13° from b": 4.1}, "electron_density_of_states_mass_mₑ": 2.2, "effective_density_of_conduction_states_at_300_K_per_cm3": 8e+19, "distance_to_the_next_conduction_band_of_its_spin_eV": 1.65, "hole_mass_mₑ": 2.1, "hole_masses_by_direction_mₑ": {"at 15° from a": 1.5, "at 15° from [111]": 1.6, "at 16° from [01−1]": 5.9}, "hole_density_of_states_mass_mₑ": 3.6, "effective_density_of_valence_states_at_300_K_per_cm3": 1.7e+20, "distance_to_the_next_valence_band_of_its_spin_eV": 0.13}, "structure": {"cell": {"a": 4.888, "b": 5.995, "c": 6.19, "alpha": 97.47, "beta": 105.74, "gamma": 108.43}, "sites": [["Cu", "1a", 0, 0, 0], ["Cu", "1a", 0.1512, 0.6186, 0.3751], ["P", "1a", 0.16, 0.5348, 0.8255], ["S", "1a", 0.2249, 0.3359, 0.575], ["S", "1a", 0.398, 0.9554, 0.2748], ["S", "1a", 0.589, 0.7639, 0.0978], ["S", "1a", 0.9129, 0.3469, 0.0097], ["S", "1a", 0.9875, 0.7664, 0.6772]], "relaxed_in": "r²SCAN+rVV10", "starting_structure": "a calculated one from the Alexandria database"}, "ground_state": {"method": "r²SCAN+rVV10", "program": "dft", "energy_above_hull_meV_per_atom": 88, "magnetic_order": "antiferromagnetic"}, "notes_on_the_results": {"notes": ["The gap of these bands, 0.17 eV, is well under HSE06's, 1.03, so their edges may be other states than the real ones, or have other shapes.", "The magnetic cell is twice as large as the crystal's primitive cell. That folds the bands, so the next band can be the same one, brought from another wavevector.", "The remaining notes are on the crystal's structure and ground state.", "The crystal's relaxation moved far from the starting structure.", "The crystal's strongest bonds, judged by their lengths, formed layers before its relaxation, and now form a three-dimensional network.", "In r²SCAN+rVV10, a gap as narrow as this crystal's is often half the real one, or less."]}, "run_times": {"this_property": ["r²SCAN+rVV10 single point with band energies, 6 runs (16 atoms, 120 k-points, spin-polarised): from 23 s (bands at 2 k-points) to 1.8 min (bands at 320 k-points) on 16 vCPUs (AMD EPYC), summing to 7.9 min.", "BoltzTraP2, band interpolation and Boltzmann transport (16 atoms, 8 bands, 619 irreducible k-points): 10 s on 4 vCPUs (AMD EPYC).", "Together these used 2.1 vCPU-hours."]}}